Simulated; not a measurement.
{"formula": "SnP2N4", "space_group": "Cmm2", "property": "band gap", "method": {"name": "HSE06, without phonons or spin–orbit coupling, but for the values that name the coupling", "program": "dft", "known_error": "In our tests on 150 semiconductors to which it gave 1 to 4 eV, HSE06 missed the measured gap by 0.3 eV on average, and was up to about 1 eV too narrow in ionic ones."}, "notes": ["Whether the gap is direct is left open, since the calculated cell is nearly 2 copies of a smaller one, whose bands it folds together.", "The change that spin–orbit coupling makes to the gap is from HSE06 made self-consistent with it."], "structure": {"cell": {"a": 11.743, "b": 11.845, "c": 8.249}, "sites": [["Sn", "4d", 0.1478, 0, 0], ["Sn", "4e", 0, 0.1492, 0.2921], ["Sn", "4e", 0, 0.349, 0.7813], ["P", "4c", 0.25, 0.25, 0.3981], ["P", "4c", 0.25, 0.25, 0.8948], ["P", "8f", 0.124, 0.3778, 0.1465], ["P", "8f", 0.1284, 0.1237, 0.6404], ["N", "4d", 0.1421, 0, 0.7278], ["N", "4d", 0.3571, 0, 0.2188], ["N", "4e", 0, 0.1443, 0.5646], ["N", "4e", 0, 0.3536, 0.0592], ["N", "8f", 0.1364, 0.2158, 0.7915], ["N", "8f", 0.1377, 0.2791, 0.2833], ["N", "8f", 0.2168, 0.1399, 0.4991], ["N", "8f", 0.2179, 0.3633, 0.9974]], "relaxed_in": "r²SCAN", "starting_structure": "a calculated one from the Open Quantum Materials Database"}, "values": {"band_gap_eV": 3.83, "gap_type": null, "least_direct_gap_eV": null, "band_gap_with_spin_orbit_eV": 3.8}, "ground_state": {"method": "r²SCAN", "program": "dft", "energy_above_hull_meV_per_atom": 0, "band_gap_eV": 3.3, "band_gap_with_spin_orbit_eV": 3.26, "magnetic_order": "none"}, "run_times": {"this_property": ["HSE06 single point with band energies, 2 runs (42 atoms, 3×3×3 k-mesh): 39 s (bands at 1 k-point) and 48 s (bands at 6 k-points) on 32 vCPUs (AMD EPYC).", "HSE06 single point with band energies (42 atoms, 8 k-points, bands at 1 k-point): 25 s on 16 vCPUs (AMD EPYC).", "HSE06+SOC single point with band energies (42 atoms, 8 k-points, bands at 1 k-point): 1.8 min on 32 vCPUs (AMD EPYC).", "Together these used 1.9 vCPU-hours."]}}